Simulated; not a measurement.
{"material": "amorphous SiO₂/largely crystalline HfO₂ with an oxide layer of 50% Ca and 50% Ga", "family": "dipole layers between amorphous silica and largely crystalline hafnia", "design": {"dopant": "Ca", "codopant": "Ga", "share": 50}, "added_cations_1e14_per_cm2": {"Ca": 3.63, "Ga": 3.63}, "method": "Learned potentials made this structure. NEP89 quenched the two films, and PET-MAD relaxed them, and then, with every mass set to 25 u, melted the middle of the stack at 5000 K, held it at 3200 K for 4.5 ps, cooled it to 1400 K in 9 ps and then to 100 K, and relaxed it. r²SCAN at 500 eV (PAW, Γ point, dipole correction) then relaxed it for up to 12 steps, towards 0.12 eV/Å. Atoms tagged 0 stayed where the potentials put them, and those tagged 2 moved as one body. The undoped stacks' and crystalline oxides' values were calculated beforehand in the DFT code, with the same PAW files. A threshold shift is the vacuum step of a blank, which is the same stack with a layer of HfO₂, less this stack's.", "check_against_measurements": "This method missed its check: for six elements, differences between mean shifts were 0.32 V off, where 0.25 was allowed and predicting no change gives 0.44. That supports a large change's direction, and not its size. The other quantities are unchecked. No measured shift was compared for Ca. No measured shift was compared for Ga.", "limits": "There is no silicon channel, gate metal or fixed charge, and the layer was put at the interface by hand. The potentials have no explicit long-range electrostatics. PET-MAD's energies favour large dipoles more than r²SCAN's do, so it probably exaggerates differences between layers. The slab's free faces can set its gap. The melt's height is fixed by an assumed volume for each oxide, which the added thickness mostly repeats.", "note": "This is one small glass. Its step scatters from glass to glass by 0.6 to 1.2 V, depending on the layer, so only the mean of many is a prediction. A state's shares are as the DFT code divides it among the atoms, and another division would give other shares.", "zero_of_the_shifts": "The blank only adds HfO₂ to HfO₂, which should shift nothing, yet its vacuum step lies 0.26 ± 0.05 V from that of the stack with no layer, for an unknown cause. So the zero of these shifts is unsure by about that much, and those from the blank were mostly more negative than the measured ones.", "threshold_shift_of_all_cells_V": {"mean": -0.454, "standard_error": 0.081, "cells": 127, "mean_from_the_stack_with_no_layer": -0.193}, "r2SCAN": {"vacuum_step_hafnia_less_silica_eV": -2.45, "slab_gap_eV": 2.873, "highest_filled_state_shares": {"Si": 0.04, "O": 0.94, "Hf": 0.0, "Ca": 0.02, "Ga": 0.0}, "lowest_empty_state_shares": {"Si": 0.0, "O": 0.4, "Hf": 0.6, "Ca": 0.0, "Ga": 0.0}, "threshold_shift_V": 1.829, "largest_force_left_eV_per_angstrom": 0.061, "dopants": {"Ca": {"effective_coordination_number": 4.85, "oxygen_bond_angstrom": 2.352, "share_of_its_oxygens_on_Si": 0.61, "share_of_its_oxygens_on_Hf": 0.5}, "Ga": {"effective_coordination_number": 4.12, "oxygen_bond_angstrom": 1.878, "share_of_its_oxygens_on_Si": 0.27, "share_of_its_oxygens_on_Hf": 0.67}}, "Si_O_Si_bridges": 42, "oxygens_on_one_Si": 12, "O_O_bonds": 0}, "structure_from_the_learned_potentials": {"cell_angstrom": [10.5, 10.5, 29.0], "elements": "Si O O Si Si O O O O Si O O O Si O Si O Si O O O O Si O Si Si Si Si O O Si O O O Si Si Si Si O O O O Si O O O Si O O O O O O O O Si O O O O O O O O O Si O Si O Si O Si O O O Hf O O Hf O Hf Hf Hf O O Hf Hf O Hf O O O Hf O Hf O O O O O Hf Hf O O Hf O Hf O O O O O O Hf Hf O O Hf O O O O O Hf O Hf O O O Hf O Hf O O O Hf Hf O O Hf O O O O Ca Ca O O Ca O O O O Ga O O Ga Ga O Ca Ga O", "tags": "011110101110101011011100011100110011010010000101001111111101111000100001212211212121211222211211112122212211112111122122121122222212211212112121111111111111111111", "positions_angstrom": [[6.169, 8.598, 8.63], [2.277, 8.714, 10.707], [10.034, 3.18, 9.928], [1.186, 7.677, 10.113], [8.09, 4.664, 13.376], [3.147, 6.063, 6.871], [2.628, 5.935, 12.696], [7.966, 6.501, 6.128], [5.436, 8.199, 10.024], [8.108, 7.697, 12.367], [2.03, 1.807, 14.318], [3.481, 0.656, 8.291], [6.71, 3.917, 13.669], [1.668, 5.991, 7.561], [6.767, 8.698, 12.292], [1.436, 3.488, 6.262], [4.26, 9.514, 12.109], [0.944, 0.989, 13.433], [7.749, 8.847, 8.822], [10.199, 0.684, 14.393], [5.127, 1.181, 10.299], [0.598, 6.765, 11.305], [9.06, 3.06, 6.608], [9.16, 4.525, 7.252], [2.323, 1.757, 8.478], [10.254, 3.242, 11.517], [3.807, 6.678, 13.459], [1.083, 5.74, 12.442], [2.502, 4.258, 5.249], [5.231, 5.897, 5.471], [8.933, 7.957, 9.451], [8.9, 3.81, 12.252], [0.892, 1.212, 9.0], [1.892, 6.64, 9.041], [5.316, 8.366, 11.626], [10.126, 5.677, 15.262], [6.396, 6.218, 6.615], [2.7, 9.847, 11.774], [6.425, 4.864, 7.552], [9.197, 1.808, 7.641], [7.884, 6.243, 13.082], [5.918, 7.503, 7.471], [6.14, 3.351, 6.975], [2.119, 2.193, 6.926], [5.834, 2.175, 8.045], [3.052, 2.741, 9.645], [3.899, 4.96, 5.898], [0.225, 6.04, 13.768], [10.445, 3.09, 5.667], [4.702, 3.563, 6.226], [5.023, 7.483, 16.344], [2.713, 0.876, 11.281], [0.946, 4.23, 11.922], [0.19, 1.805, 12.198], [4.872, 6.974, 12.28], [3.832, 1.988, 10.904], [4.407, 2.736, 12.197], [8.988, 0.838, 10.143], [7.493, 2.953, 6.093], [3.273, 8.002, 14.235], [8.391, 7.326, 10.825], [10.43, 8.589, 9.614], [5.22, 10.182, 16.034], [9.209, 6.753, 8.459], [0.376, 6.528, 6.64], [5.028, 0.92, 8.709], [9.155, 8.703, 13.006], [9.854, 1.72, 9.123], [5.696, 10.062, 8.209], [9.309, 6.097, 7.01], [1.32, 4.409, 7.622], [4.516, 5.975, 16.072], [7.28, 10.124, 21.933], [3.096, 5.798, 16.809], [2.026, 2.388, 23.699], [5.53, 3.76, 22.224], [7.712, 5.896, 18.882], [0.275, 0.737, 17.806], [3.782, 6.343, 23.326], [2.011, 8.816, 20.08], [2.03, 3.758, 22.226], [5.478, 10.183, 18.263], [9.029, 9.01, 22.226], [6.941, 1.045, 17.483], [5.532, 5.198, 23.75], [3.311, 1.54, 15.904], [0.453, 7.416, 19.597], [7.278, 7.598, 21.742], [0.282, 6.345, 23.326], [0.277, 7.597, 21.742], [9.029, 7.639, 23.7], [5.49, 8.882, 20.1], [1.997, 10.108, 18.237], [5.531, 10.448, 23.749], [1.842, 4.648, 17.869], [3.75, 8.921, 18.15], [2.257, 6.321, 19.334], [7.207, 8.997, 18.211], [2.027, 7.638, 23.702], [9.002, 3.43, 20.174], [2.029, 9.009, 22.228], [7.281, 6.344, 23.326], [3.774, 7.597, 21.743], [2.014, 0.987, 19.724], [0.28, 1.095, 23.324], [0.28, 10.122, 21.936], [0.242, 2.085, 19.552], [5.694, 5.002, 16.645], [8.924, 0.841, 19.552], [0.664, 4.777, 16.094], [0.276, 2.346, 21.74], [5.686, 3.468, 20.157], [0.374, 8.733, 18.046], [7.3, 2.072, 19.56], [7.162, 7.63, 19.65], [9.03, 10.448, 23.75], [3.773, 2.346, 21.74], [5.815, 4.776, 18.624], [0.281, 4.874, 21.937], [2.03, 10.447, 23.75], [10.341, 3.32, 18.034], [5.527, 2.39, 23.695], [5.358, 6.428, 19.59], [3.725, 7.589, 19.656], [2.032, 5.196, 23.751], [3.78, 1.096, 23.324], [9.027, 2.39, 23.696], [3.78, 4.873, 21.936], [5.527, 7.639, 23.698], [9.03, 3.76, 22.224], [5.542, 1.039, 19.743], [7.28, 1.096, 23.323], [3.779, 10.122, 21.936], [7.444, 3.525, 18.112], [1.867, 3.487, 19.948], [5.529, 9.01, 22.225], [3.692, 2.315, 19.583], [7.275, 2.349, 21.739], [3.918, 3.959, 18.478], [9.127, 9.89, 18.054], [9.031, 5.198, 23.75], [9.079, 8.452, 19.959], [7.281, 4.875, 21.934], [1.572, 10.016, 12.965], [0.184, 2.47, 15.94], [6.902, 3.28, 15.903], [3.798, 1.006, 17.929], [2.481, 10.051, 16.145], [8.584, 0.348, 12.275], [10.488, 5.752, 18.683], [4.872, 2.46, 15.188], [8.603, 9.921, 16.135], [7.006, 1.183, 14.072], [5.621, 2.429, 13.499], [9.609, 7.006, 15.909], [2.212, 2.807, 16.9], [7.001, 0.184, 15.648], [3.917, 8.823, 15.748], [8.9, 4.519, 14.852], [10.323, 8.86, 14.858], [9.056, 4.591, 18.676], [4.447, 5.63, 14.498]]}, "structure_after_r2SCAN": {"cell_angstrom": [10.5, 10.5, 29.0], "elements": "Si O O Si Si O O O O Si O O O Si O Si O Si O O O O Si O Si Si Si Si O O Si O O O Si Si Si Si O O O O Si O O O Si O O O O O O O O Si O O O O O O O O O Si O Si O Si O Si O O O Hf O O Hf O Hf Hf Hf O O Hf Hf O Hf O O O Hf O Hf O O O O O Hf Hf O O Hf O Hf O O O O O O Hf Hf O O Hf O O O O O Hf O Hf O O O Hf O Hf O O O Hf Hf O O Hf O O O O Ca Ca O O Ca O O O O Ga O O Ga Ga O Ca Ga O", "tags": "011110101110101011011100011100110011010010000101001111111101111000100001212211212121211222211211112122212211112111122122121122222212211212112121111111111111111111", "positions_angstrom": [[6.169, 8.598, 8.63], [2.317, 8.766, 10.615], [9.984, 3.197, 9.871], [1.204, 7.721, 10.075], [8.041, 4.699, 13.296], [3.147, 6.063, 6.871], [2.666, 5.892, 12.546], [7.966, 6.501, 6.128], [5.432, 8.201, 10.026], [8.115, 7.74, 12.334], [2.007, 1.76, 14.282], [3.481, 0.656, 8.291], [6.643, 3.969, 13.582], [1.668, 5.991, 7.561], [6.778, 8.747, 12.26], [1.436, 3.488, 6.262], [4.251, 9.53, 12.107], [0.919, 0.993, 13.354], [7.749, 8.847, 8.822], [10.151, 0.677, 14.292], [5.116, 1.204, 10.299], [0.621, 6.884, 11.324], [9.06, 3.06, 6.608], [9.16, 4.525, 7.252], [2.323, 1.757, 8.478], [10.219, 3.279, 11.452], [3.766, 6.659, 13.396], [1.101, 5.761, 12.363], [2.502, 4.258, 5.249], [5.231, 5.897, 5.471], [8.956, 7.981, 9.423], [8.866, 3.826, 12.204], [0.892, 1.212, 9.0], [1.892, 6.64, 9.041], [5.319, 8.391, 11.623], [10.102, 5.65, 15.192], [6.396, 6.218, 6.615], [2.7, 9.871, 11.721], [6.425, 4.864, 7.552], [9.197, 1.808, 7.641], [7.862, 6.281, 13.03], [5.918, 7.503, 7.471], [6.14, 3.351, 6.975], [2.119, 2.193, 6.926], [5.834, 2.175, 8.045], [3.046, 2.769, 9.616], [3.899, 4.96, 5.898], [0.286, 5.975, 13.733], [10.445, 3.09, 5.667], [4.702, 3.563, 6.226], [4.843, 7.483, 16.302], [2.714, 0.911, 11.271], [0.906, 4.293, 11.772], [0.195, 1.869, 12.16], [4.914, 7.002, 12.317], [3.82, 2.028, 10.875], [4.355, 2.804, 12.166], [9.002, 0.838, 10.155], [7.493, 2.953, 6.093], [3.141, 7.964, 14.141], [8.436, 7.361, 10.81], [10.451, 8.619, 9.549], [5.036, 10.189, 15.969], [9.209, 6.753, 8.459], [0.376, 6.528, 6.64], [5.028, 0.92, 8.709], [9.155, 8.734, 12.995], [9.854, 1.72, 9.123], [5.696, 10.062, 8.209], [9.309, 6.097, 7.01], [1.32, 4.409, 7.622], [4.365, 5.964, 16.048], [7.069, 9.958, 21.885], [2.958, 5.734, 16.798], [1.816, 2.222, 23.65], [5.32, 3.594, 22.175], [7.527, 5.76, 18.884], [0.079, 0.636, 17.749], [3.571, 6.177, 23.278], [1.805, 8.685, 20.04], [1.819, 3.592, 22.177], [5.283, 10.052, 18.242], [8.818, 8.844, 22.178], [6.782, 0.902, 17.54], [5.322, 5.032, 23.701], [3.238, 1.498, 15.881], [0.24, 7.309, 19.54], [7.068, 7.432, 21.693], [0.071, 6.179, 23.278], [0.066, 7.431, 21.693], [8.819, 7.473, 23.651], [5.29, 8.747, 20.052], [1.792, 10.003, 18.166], [5.321, 10.282, 23.7], [1.685, 4.558, 17.827], [3.543, 8.829, 18.117], [2.051, 6.21, 19.281], [7.018, 8.854, 18.142], [1.816, 7.472, 23.653], [8.799, 3.292, 20.122], [1.818, 8.843, 22.179], [7.071, 6.178, 23.277], [3.564, 7.431, 21.694], [1.824, 0.863, 19.664], [0.069, 0.929, 23.275], [0.069, 9.956, 21.887], [0.043, 1.96, 19.489], [5.55, 5.007, 16.636], [8.74, 0.713, 19.523], [0.553, 4.687, 16.064], [0.065, 2.18, 21.691], [5.486, 3.318, 20.106], [0.171, 8.639, 18.004], [7.095, 1.927, 19.493], [6.966, 7.503, 19.596], [8.819, 10.282, 23.701], [3.563, 2.18, 21.692], [5.62, 4.653, 18.59], [0.071, 4.708, 21.888], [1.82, 10.281, 23.702], [10.135, 3.2, 17.974], [5.316, 2.224, 23.646], [5.154, 6.32, 19.512], [3.516, 7.474, 19.595], [1.822, 5.03, 23.702], [3.57, 0.93, 23.276], [8.816, 2.224, 23.647], [3.57, 4.707, 21.888], [5.317, 7.473, 23.649], [8.82, 3.594, 22.175], [5.349, 0.88, 19.741], [7.07, 0.93, 23.274], [3.568, 9.956, 21.888], [7.244, 3.411, 18.054], [1.67, 3.357, 19.909], [5.319, 8.844, 22.177], [3.5, 2.188, 19.531], [7.065, 2.183, 21.69], [3.731, 3.855, 18.453], [8.918, 9.796, 17.994], [8.82, 5.032, 23.701], [8.874, 8.318, 19.929], [7.07, 4.709, 21.885], [1.536, 10.021, 12.881], [0.072, 2.371, 15.887], [6.84, 3.402, 15.8], [3.654, 0.91, 17.896], [2.312, 9.995, 16.091], [8.556, 0.375, 12.267], [10.284, 5.633, 18.653], [4.78, 2.492, 15.19], [8.443, 9.919, 16.075], [6.905, 1.254, 14.107], [5.525, 2.491, 13.487], [9.633, 7.002, 15.828], [2.063, 2.686, 16.903], [6.834, 0.2, 15.63], [3.754, 8.801, 15.649], [8.831, 4.556, 14.778], [10.323, 8.876, 14.828], [8.865, 4.461, 18.634], [4.33, 5.606, 14.478]]}, "run_times": ["melt and quench of 2 cells with the learned potential PET-MAD, 64 runs (162 atoms): 1,924 to 5,153 s each on 4 vCPUs (AMD EPYC, Intel Xeon).", "r²SCAN relaxation, 127 runs (162 atoms): 104 to 951 s each on 16 vCPUs (AMD EPYC, Intel Xeon).", "HSE06 single point, 4 runs (162 atoms): 453 to 1,264 s each on 16 vCPUs (AMD EPYC, Intel Xeon)."]}